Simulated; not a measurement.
{"material": "amorphous Sn₆₄Zn₂₅Ge₁₁ oxide", "nominal_atomic_percent": {"Ge": 4.0, "O": 63.64, "Sn": 23.27, "Zn": 9.09}, "how_its_cells_were_made": "The learned potential PET-MAD-S 1.6 cooled 6 melts of about 99 atoms (starting temperature 3300 to 3700 K) at 72 to 81 K/ps, with its pressure corrected to DFT's, to 45% of their starting temperature, and then to 300 K in a few ps. VASP, in r²SCAN+rVV10 without spin, then relaxed each glass's atoms and volume at 0 K. Springs kept the hot anions from pairing. So fast a quench leaves more disorder than a real glass has, and the composition may really crystallise or unmix.", "cells": 6, "density": {"method": "The volume that VASP's r²SCAN+rVV10 gave after the learned potential's quench.", "known_error": "It was 4% from the measured density (root mean square) in 45 oxide glasses and dense films.", "g_per_cm3": 6.23}, "thermal_conductivity": {"method": "Calculated by the harmonic theory of Allen and Feldman, in r²SCAN+rVV10 without spin, by our plane-wave PAW DFT code. That relaxed each cell's atoms again at its volume, to 0.003 eV/Å, and found its force constants by perturbation theory, at 500 eV and Γ. They were interpolated to 4×4×4 wavevectors, with the long-ranged forces of the Born charges. A mode's diffusivity sums its couplings to the others by the heat flux, and we gave that sum's delta function a Gaussian's standard deviation of 1.1 meV, which is four spacings of the lower half of the modes. The modes have Bose–Einstein statistics, and the structure is frozen at every temperature. Anharmonicity, the long free paths of sound waves, any electrons' heat and a film's interfaces are left out.", "known_error": "It usually reads low, and it failed its check on films. For about 55 bulk oxide glasses at room temperature, it gave a median 0.8 of the measured value, and 0.65 to 1.1 for eight in ten. About a quarter of those were measured as diffusivities, which we multiplied by our own heat capacities. For 19 oxide and nitride films the median was 0.8 too, but that range was 0.5 to 1.6, and it predicted the changes between one laboratory's films no better than assuming none. In–Zn and In–Ga–Zn oxides read 0.45 to 0.75, and no oxide of Hf or Zr could be checked. Other temperatures are nearly unchecked, and the cold values can be much lower still, as Si₃N₄'s was at 100 K.", "numerical_tests": "In tests on three to fourteen oxide cells each, other k-points, a higher cutoff or HSE06 moved the value at 300 K by under 2%. Twice the atoms moved Al₂O₃'s by 2%, and SiO₂'s by −1 ± 8%. VASP's force constants, with our own sum, agreed within 3% in two cells.", "at_300_k_w_per_m_k": 0.79, "its_standard_error_over_the_cells": 0.02, "by_cell_at_300_k_w_per_m_k": {"1": 0.811, "2": 0.843, "3": 0.775, "4": 0.749, "5": 0.755, "6": 0.808}, "thermal_diffusivity_at_300_k_mm2_per_s": 0.314, "by_temperature_w_per_m_k": {"100 K": 0.432, "150 K": 0.575, "200 K": 0.673, "250 K": 0.742, "300 K": 0.79, "400 K": 0.849, "500 K": 0.882, "600 K": 0.901}}, "minimum_thermal_conductivity": {"method": "Cahill and Pohl's formula, for comparison, with the speeds of sound from Voigt's averages of VASP's r²SCAN+rVV10 elastic constants. For those a learned potential proposed how the ions follow a strain.", "known_error": "For about 75 oxides and nitrides, the value at 300 K was a median 1.0 times the measured one, and 0.7 to 1.6 for eight in ten. Such cells' Young's moduli average about a fifth under the measured ones, so the speeds are probably a tenth low.", "longitudinal_and_transverse_speeds_km_per_s": [5.14, 2.68], "at_300_k_w_per_m_k": 0.97, "at_high_temperature_w_per_m_k": 1.1}, "thermodynamics": {"method": "Our harmonic sums over the same r²SCAN+rVV10 modes of our DFT code, at constant volume.", "known_error": "They weren't checked against measurements. They leave out anharmonicity, expansion, the glass transition and the configurational entropy.", "heat_capacity_j_per_g_k": {"100 K": 0.171, "150 K": 0.254, "200 K": 0.319, "250 K": 0.368, "300 K": 0.404, "400 K": 0.45, "500 K": 0.477, "600 K": 0.493}, "vibrational_entropy_at_300_k_j_per_k_and_mole_of_atoms": 20.1, "zero_point_energy_mev_per_atom": 68.1}, "vibrations": {"method": "Our sums over the same harmonic r²SCAN+rVV10 modes and Allen–Feldman diffusivities of our DFT code, with the cells pooled. A participation ratio is 1 where all atoms share a mode's energy equally.", "known_error": "They weren't checked against measurements. In four cells of various glasses, VASP's wavenumbers agreed within about 5 cm⁻¹ (root mean square). So small a cell describes the lowest band poorly, and overstates a localised mode's participation ratio.", "columns": ["per cent of the modes", "their mean diffusivity in mm²/s", "per cent of the conductivity at 300 K", "their mean participation ratio at Γ", "per cent of the infrared intensity at Γ, by the Born charges of every cell"], "by_wavenumber_per_cm": {"0 to 50": [1.5, 0.908, 5.8, 0.17, 0.2], "50 to 100": [7.5, 0.495, 15.4, 0.27, 1.1], "100 to 150": [10.5, 0.414, 17.8, 0.31, 2.0], "150 to 200": [9.4, 0.387, 14.6, 0.37, 4.1], "200 to 250": [9.4, 0.322, 11.7, 0.4, 6.6], "250 to 300": [8.2, 0.25, 7.5, 0.39, 7.4], "300 to 350": [6.3, 0.207, 4.5, 0.33, 8.0], "350 to 400": [5.5, 0.198, 3.6, 0.27, 8.4], "400 to 450": [5.7, 0.213, 3.7, 0.26, 11.3], "450 to 500": [6.0, 0.237, 3.9, 0.25, 11.1], "500 to 550": [6.1, 0.237, 3.7, 0.26, 11.1], "550 to 600": [5.4, 0.231, 2.9, 0.23, 8.8], "600 to 650": [4.9, 0.2, 2.1, 0.2, 6.5], "650 to 700": [4.7, 0.173, 1.5, 0.16, 4.1], "700 to 750": [3.9, 0.128, 0.8, 0.12, 4.4], "750 to 800": [3.1, 0.078, 0.4, 0.08, 2.8], "800 to 850": [1.1, 0.044, 0.1, 0.05, 1.4], "850 to 900": [0.5, 0.007, 0.0, 0.02, 0.6], "950 to 1000": [0.1, 0.004, 0.0, 0.01, 0.2]}}, "dielectric_response": {"method": "Perturbation theory in r²SCAN+rVV10 by our DFT code, on a shifted 2×2×2 mesh, with the ions' part from the harmonic modes at Γ. One soft mode can dominate that part in a cell, so these are medians over every cell.", "known_error": "These weren't themselves checked against measurements. In 356 oxide cells both constants were a median 2% above those of a method in VASP, whose static constant erred by about 25% against measured oxides. That one was 1.6 to 1.8 times too high for five of nine films with much La or Zr, and only 0.4 to 0.6 of the four highest measured constants, those of Nb₂O₅, SrTa₂O₆, LaLuO₃ and a bismuth borate.", "electronic_dielectric_constant": 4.2, "static_dielectric_constant": 14.4, "mean_born_charges_e": {"Ge": 3.61, "O": -2.04, "Sn": 4.08, "Zn": 2.23}}, "run_times": ["r²SCAN+rVV10 relaxation, perturbation theory with a field and Allen–Feldman sums in our DFT code, 6 runs (99 atoms): 629 to 702 s each on 16 vCPUs (AMD EPYC)."]}